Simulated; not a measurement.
{"formula": "Nb4GaGeC2", "space_group": "P-6m2", "property": "optical response and colour of a metal", "method": {"name": "r²SCAN", "program": "dft", "known_error": "In our tests on 21 metals, its reflectance near 633 nm missed the measured one by 4 percentage points in the median, but by 19 to 28 in copper, TiN and AuAl₂, and in an earlier test by 38 in VN."}, "notes": ["The spectrum is that of independent particles, without local fields or spin–orbit coupling. The free electrons' damping isn't calculated, but taken as 0.1 eV. The transitions between bands are smeared by 0.1 eV, and their lifetimes, which would smooth peaks and dips, are left out.", "A reflectance is a flat surface's at normal incidence, and the colour is that of its mirror reflection in daylight. They and ε are means over polarisations. The film is free-standing and has that mean ε, and the sunlight is AM1.5G. The sphere is far smaller than the wavelength, and a value for a range is a mean over photon energy. The dip is the lowest clear local minimum from 390 to 750 nm, and its place is only rough.", "The lowest plasmon is taken as the first energy at which ε₁ rises through zero with an ε₂ under 2, or under 5 if that zero is sharp. The strongest peak of energy loss can lie far higher. Over 8 eV ε₁ often grazes zero, so the plasmon can be many eV wide, and another zero could have counted. Its energy hasn't been tested against measurement."], "values": {"unscreened_plasma_energy_of_free_electrons_eV": 4.17, "least_unscreened_plasma_energy_over_polarisations_eV": 2.82, "polarisation_of_plasmon_and_onset": "across c", "lowest_plasmon_eV": 21.14, "interband_onset_eV": null, "reflectance_percent": {"450 nm": 51, "550 nm": 47, "633 nm": 49, "650 nm": 50}, "permittivity_at_633_nm": {"ε1": 3.7, "ε2": 18}, "dip_in_reflectance": {"wavelength_nm": 520, "reflectance_percent": 46}, "interband_ε2": {"0.5 eV": 37, "0.75 eV": 49, "1 eV": 45, "1.25 eV": 31, "1.5 eV": 21, "2 eV": 18, "3 eV": 17, "5 eV": 11}, "colour_CIELAB": {"L*": 74, "a*": 3, "b*": -3, "C*": 4}, "sunlight_absorbed_by_an_opaque_piece_percent": 44, "daylight_through_a_10_nm_film_percent": 25, "width_of_hyperbolic_range_eV": 0.0, "absorption_of_a_small_sphere_in_water_um2_per_um3": {"400 to 700 nm": 12, "700 to 1350 nm": 5.4}, "mean_interband_ε2_from_800_to_2500_nm": 38}, "structure": {"cell": {"a": 3.202, "c": 12.979}, "sites": [["Nb", "2g", 0, 0, 0.3468], ["Nb", "2h", "1/3", "2/3", 0.1635], ["Ga", "1a", 0, 0, 0], ["Ge", "1d", "1/3", "2/3", 0.5], ["C", "2i", "2/3", "1/3", 0.2542]], "relaxed_in": "r²SCAN", "starting_structure": "a calculated one, made by putting other elements into a structure from the Materials Project or the Crystallography Open Database and relaxing it with the learned potential PET-OMat"}, "ground_state": {"method": "r²SCAN", "program": "dft", "energy_above_hull_meV_per_atom": 16, "magnetic_order": "none"}, "notes_on_the_results": {"notes": ["The free electrons' plasma energy is 4.17 eV (4.7 across c and 2.8 along c). The plasmon is given for light polarised across c, where the crystal conducts best. That polarisation's ε₁ first rises through zero at 0.68 eV, but with an ε₂ of 38 that is too damped to count as a plasmon. The lowest zero that is sharp, or has little loss, is the plasmon at 21.14 eV.", "Up to 8 eV, the mean ε₂ of the transitions between bands has local peaks of 52 at 0.8 eV and 12 at 6.3 eV. For light polarised across c, the ε₂ of the transitions between bands is already over 1 at 0.3 eV, the lowest energy that is looked at, so no onset is given. A clear window, in which it stays under 1 just above the plasmon, is looked for only where the plasmon lies under 5 eV.", "At 633 nm, depending on the polarisation, it reflects 46% across c and 54% along c, a contrast of 8 points.", "The absorption of a small sphere of it in water has no strong, clear peak between 0.5 and 5 eV, but rises to 40 μm² per μm³ by 5 eV. The sphere's plasmon needs ε₁ near −3.5 and a small ε₂.", "From 5.28 eV to 6.35 eV, ε₁ is negative for one polarisation and positive for another, and that is the widest of several such stretches. But to count as hyperbolic it has to be larger in size than ε₂ in both, and no such range is 0.05 eV wide. Within that stretch it comes nearest at 5.49 eV, where ε is −2.6 + 11i across c and 2.3 + 9.5i along c."]}, "run_times": {"this_property": ["r²SCAN single point with independent-particle optics (8 atoms, 784 k-points, 101 bands, k·p interpolation between the k-points): 76 s on 4 vCPUs (AMD EPYC)."]}}